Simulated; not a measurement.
{"material": "amorphous Sc₀.₈Mg₀.₂O₁.₄ on GaN", "family": "amorphous insulators on GaN and silicon carbide", "design": {"channel": "GaN", "host": "Sc", "guest": "Mg", "share": 0.2, "nitrogen": 0}, "what": "one cell of amorphous Sc₀.₈Mg₀.₂O₁.₄", "formula": "Mg9Sc36O63", "method": "Quenched from the melt with the learned potential PET-MAD, which also gave the vibrations, and relaxed with its cell in r²SCAN (our DFT code). The gap with vibrations is from one snapshot, so its difference from the gap at rest is noisy. A gap is at Γ. It passes over one filled level for every 20 anions, and up to as many empty ones that are spread over fewer than ten atoms. The optical permittivity is from r²SCAN in VASP.", "check_against_measurements": {"summary": "Barriers for holes were compared with 18 photoemission values from three groups, mostly of simple oxides on GaN. A change of insulator within one group's values was 0.63 eV off, against 1.03 eV for predicting no change, but among the metal oxides alone it was hardly better than predicting no change. Barriers for electrons failed the same check (1.6 eV off, no better than no change), and oxynitrides, the interface's own dipole and the other properties are unchecked.", "properties": {"barrier for holes": {"bar": "missed, with an error in a change of 0.63 eV, where 0.5 was allowed and predicting no change gives 1.03", "least_change_taken_as_resolved": "0.65 eV"}}, "failed": {"barrier for electrons": "an error in a change of 1.63 eV, against a bar of 0.50 and 1.60 for predicting no change"}}, "known_limit": "Against 12 measured cases on GaN and SiC, ten of this method's conduction edges were within about 0.8 eV, as often high as low. MgO's was about 3 eV too low, and that of an oxide of Al and Ti 1.5 eV too high. So a change in the barrier for electrons between insulators was no better than predicting none.", "caveats": ["By our own rule, a cell is partly crystallised if its cations' strongest Bragg peak is over half a perfect crystal's. Glassy ones have 0.15 to 0.4 of it, and some lie between.", "The hybrid's gaps of these glasses can miss those of real films by about 2 eV either way. Silica's is 9.9 eV against a measured 8.9 (Afanas'ev and Stesmans, 2000), and MgO's barriers on GaN are 2.3 eV for holes and 0.1 for electrons, against a measured 1.2 and 2.8 (Supardan and colleagues, 2019)."], "quench_ps": 13.8, "partly_crystallised": false, "gap_ev": {"r2scan": 4.224, "hse06": 5.305, "dielectric_dependent_pbe0": 6.162, "dielectric_dependent_pbe0_with_vibrations": 6.045}, "cations": {"Mg": {"anions_around": 4.778, "median_bond_angstrom": 2.029}, "Sc": {"anions_around": 5.889, "median_bond_angstrom": 2.102}}, "largest_force_left_ev_angstrom": 0.029, "structure_from_learned_potential": {"lattice_angstrom": [[11.124, 0.0, 0.0], [0.0, 11.124, 0.0], [0.0, 0.0, 11.124]], "sites_fractional": [["Mg", 0.5858, 0.827, 0.3087], ["O", 0.7645, 0.2835, 0.9466], ["O", 0.6364, 0.0546, 0.8632], ["Mg", 0.9913, 0.7129, 0.286], ["Sc", 0.6787, 0.1128, 0.6797], ["O", 0.7057, 0.8118, 0.1718], ["O", 0.433, 0.723, 0.315], ["Sc", 0.2505, 0.1904, 0.3531], ["O", 0.3735, 0.895, 0.5155], ["O", 0.1989, 0.5675, 0.1623], ["O", 0.8473, 0.5814, 0.6091], ["O", 0.2834, 0.3508, 0.0546], ["O", 0.017, 0.9948, 0.8037], ["O", 0.9591, 0.0853, 0.082], ["Sc", 0.5358, 0.3131, 0.4818], ["Mg", 0.023, 0.5638, 0.7774], ["Sc", 0.8608, 0.7536, 0.025], ["O", 0.4866, 0.7851, 0.0724], ["Mg", 0.0846, 0.9451, 0.0984], ["Sc", 0.5351, 0.1164, 0.2279], ["O", 0.6335, 0.7591, 0.4726], ["Mg", 0.6448, 0.1672, 0.9964], ["Sc", 0.8038, 0.403, 0.6493], ["Sc", 0.1586, 0.0997, 0.8482], ["O", 0.0324, 0.2118, 0.8927], ["O", 0.6878, 0.2708, 0.5793], ["O", 0.7284, 0.5116, 0.0621], ["Sc", 0.7511, 0.6691, 0.7744], ["O", 0.9715, 0.8757, 0.2195], ["O", 0.0417, 0.8145, 0.9798], ["O", 0.9491, 0.6344, 0.1336], ["O", 0.4676, 0.5399, 0.1112], ["Sc", 0.3543, 0.1825, 0.024], ["Sc", 0.782, 0.8847, 0.5522], ["O", 0.3395, 0.16, 0.8384], ["Sc", 0.9578, 0.2189, 0.2026], ["O", 0.5634, 0.6847, 0.7305], ["O", 0.467, 0.0319, 0.0355], ["O", 0.941, 0.99, 0.5446], ["Sc", 0.2928, 0.4687, 0.5041], ["Mg", 0.9835, 0.8222, 0.7971], ["O", 0.0723, 0.7097, 0.6957], ["Mg", 0.4293, 0.3763, 0.1787], ["Sc", 0.6323, 0.4156, 0.9482], ["Sc", 0.891, 0.0731, 0.905], ["Sc", 0.4721, 0.0241, 0.8015], ["O", 0.5704, 0.933, 0.6563], ["Sc", 0.5227, 0.5124, 0.6822], ["O", 0.6787, 0.583, 0.2899], ["O", 0.2044, 0.3082, 0.4911], ["Sc", 0.031, 0.3848, 0.4309], ["Sc", 0.5186, 0.5817, 0.3962], ["Sc", 0.3222, 0.2165, 0.6369], ["O", 0.1222, 0.7838, 0.405], ["Sc", 0.3456, 0.6733, 0.1625], ["O", 0.4049, 0.8647, 0.8499], ["O", 0.8826, 0.7749, 0.4406], ["O", 0.8539, 0.33, 0.305], ["O", 0.1234, 0.5249, 0.512], ["O", 0.8906, 0.0871, 0.3177], ["O", 0.5257, 0.2872, 0.0404], ["O", 0.4131, 0.6109, 0.5507], ["O", 0.2984, 0.6808, 0.9747], ["O", 0.1256, 0.5116, 0.9151], ["O", 0.6985, 0.045, 0.5048], ["O", 0.457, 0.5115, 0.8591], ["O", 0.4994, 0.9759, 0.3238], ["O", 0.8133, 0.9232, 0.9848], ["O", 0.6807, 0.0622, 0.132], ["O", 0.1662, 0.1367, 0.6696], ["Sc", 0.1067, 0.6547, 0.0254], ["O", 0.9394, 0.4139, 0.7594], ["Sc", 0.5007, 0.027, 0.5027], ["Sc", 0.3403, 0.8984, 0.0234], ["Sc", 0.4775, 0.7035, 0.8951], ["O", 0.406, 0.3801, 0.6214], ["O", 0.9319, 0.5514, 0.3643], ["Sc", 0.0316, 0.6789, 0.5335], ["Sc", 0.6226, 0.6452, 0.1234], ["O", 0.4191, 0.4326, 0.363], ["O", 0.1089, 0.2931, 0.2778], ["O", 0.6149, 0.2297, 0.3446], ["O", 0.2203, 0.0396, 0.016], ["O", 0.6266, 0.4902, 0.5175], ["O", 0.9683, 0.3803, 0.1005], ["O", 0.6825, 0.4718, 0.7755], ["Sc", 0.775, 0.6206, 0.4477], ["Sc", 0.8498, 0.485, 0.2029], ["O", 0.493, 0.1425, 0.6601], ["O", 0.6653, 0.7222, 0.9443], ["Sc", 0.9335, 0.3513, 0.9225], ["O", 0.9281, 0.2786, 0.5337], ["Sc", 0.6324, 0.911, 0.0238], ["O", 0.3957, 0.175, 0.4656], ["Sc", 0.4906, 0.7817, 0.5957], ["Sc", 0.2802, 0.8673, 0.3611], ["Sc", 0.7843, 0.1989, 0.4215], ["Mg", 0.8355, 0.9818, 0.1725], ["O", 0.8391, 0.1477, 0.7425], ["O", 0.8155, 0.8238, 0.712], ["O", 0.1772, 0.0243, 0.354], ["O", 0.9012, 0.6581, 0.8759], ["Mg", 0.1391, 0.4041, 0.1402], ["Sc", 0.3049, 0.4962, 0.9537], ["O", 0.3713, 0.2016, 0.2145], ["Sc", 0.9872, 0.1282, 0.6435], ["Sc", 0.01, 0.9502, 0.3835], ["O", 0.2501, 0.837, 0.1723]]}, "structure_after_r2scan": {"lattice_angstrom": [[10.801, -0.139, -0.043], [-0.139, 11.126, -0.214], [-0.043, -0.214, 11.361]], "sites_fractional": [["Mg", 0.59, 0.829, 0.3181], ["O", 0.755, 0.2928, 0.9194], ["O", 0.6279, 0.0604, 0.8716], ["Mg", 0.0369, 0.6997, 0.2622], ["Sc", 0.666, 0.1288, 0.6925], ["O", 0.6969, 0.8193, 0.1758], ["O", 0.439, 0.7156, 0.3013], ["Sc", 0.2498, 0.1935, 0.3491], ["O", 0.3764, 0.8904, 0.5165], ["O", 0.1688, 0.5802, 0.1702], ["O", 0.8678, 0.5882, 0.6028], ["O", 0.2757, 0.3496, 0.0585], ["O", 0.0373, 0.9707, 0.8269], ["O", 0.9585, 0.0814, 0.076], ["Sc", 0.5408, 0.3189, 0.4722], ["Mg", 0.0181, 0.5468, 0.7529], ["Sc", 0.8556, 0.7479, 0.028], ["O", 0.4771, 0.7801, 0.0652], ["Mg", 0.0816, 0.9424, 0.1022], ["Sc", 0.5346, 0.1109, 0.2336], ["O", 0.6244, 0.7513, 0.4716], ["Mg", 0.6515, 0.177, 0.0013], ["Sc", 0.7941, 0.4187, 0.63], ["Sc", 0.1584, 0.1002, 0.8538], ["O", 0.0084, 0.2001, 0.8697], ["O", 0.677, 0.2749, 0.5912], ["O", 0.7149, 0.5066, 0.0689], ["Sc", 0.7516, 0.674, 0.7829], ["O", 0.9708, 0.8678, 0.2215], ["O", 0.0437, 0.8008, 0.9888], ["O", 0.9365, 0.6279, 0.127], ["O", 0.4558, 0.5381, 0.1059], ["Sc", 0.3554, 0.1804, 0.033], ["Sc", 0.8244, 0.9334, 0.5972], ["O", 0.3444, 0.1517, 0.8567], ["Sc", 0.9518, 0.2186, 0.1948], ["O", 0.5606, 0.6898, 0.7355], ["O", 0.4641, 0.028, 0.0593], ["O", 0.9619, 0.0425, 0.5369], ["Sc", 0.2952, 0.468, 0.4988], ["Mg", 0.006, 0.8013, 0.8077], ["O", 0.0925, 0.6964, 0.6964], ["Mg", 0.4326, 0.3794, 0.1771], ["Sc", 0.6259, 0.4211, 0.9387], ["Sc", 0.8905, 0.0449, 0.896], ["Sc", 0.4642, 0.0175, 0.8011], ["O", 0.5732, 0.9378, 0.664], ["Sc", 0.524, 0.5161, 0.6786], ["O", 0.6838, 0.5901, 0.2916], ["O", 0.1985, 0.3048, 0.4899], ["Sc", 0.0225, 0.392, 0.4169], ["Sc", 0.525, 0.5889, 0.3981], ["Sc", 0.3177, 0.2202, 0.6225], ["O", 0.1323, 0.7867, 0.401], ["Sc", 0.3338, 0.6713, 0.1558], ["O", 0.3963, 0.8606, 0.8582], ["O", 0.8936, 0.8051, 0.4757], ["O", 0.8604, 0.3357, 0.3059], ["O", 0.1268, 0.5288, 0.4977], ["O", 0.8924, 0.0859, 0.3112], ["O", 0.5247, 0.2931, 0.037], ["O", 0.4158, 0.6105, 0.5494], ["O", 0.2844, 0.6554, 0.9709], ["O", 0.1134, 0.4811, 0.8991], ["O", 0.6988, 0.0486, 0.5153], ["O", 0.4569, 0.5044, 0.8524], ["O", 0.4927, 0.972, 0.3282], ["O", 0.8063, 0.9147, 0.9912], ["O", 0.6854, 0.0722, 0.1331], ["O", 0.1624, 0.1557, 0.6854], ["Sc", 0.0865, 0.6316, 0.0066], ["O", 0.9379, 0.3849, 0.7378], ["Sc", 0.5025, 0.0267, 0.5081], ["Sc", 0.3321, 0.9004, 0.0276], ["Sc", 0.4684, 0.6992, 0.8958], ["O", 0.4069, 0.3814, 0.6152], ["O", 0.9362, 0.5717, 0.359], ["Sc", 0.0454, 0.6872, 0.5318], ["Sc", 0.6125, 0.6452, 0.1289], ["O", 0.4225, 0.4323, 0.3611], ["O", 0.1091, 0.2952, 0.2736], ["O", 0.6262, 0.2243, 0.349], ["O", 0.2159, 0.0417, 0.0235], ["O", 0.6367, 0.493, 0.5175], ["O", 0.9609, 0.3737, 0.0937], ["O", 0.6885, 0.486, 0.7681], ["Sc", 0.7874, 0.6474, 0.4512], ["Sc", 0.8403, 0.4893, 0.2063], ["O", 0.4756, 0.1354, 0.6645], ["O", 0.6653, 0.71, 0.95], ["Sc", 0.9354, 0.3532, 0.9126], ["O", 0.9178, 0.2967, 0.5262], ["Sc", 0.624, 0.9136, 0.0332], ["O", 0.4004, 0.1758, 0.462], ["Sc", 0.4942, 0.783, 0.5991], ["Sc", 0.2912, 0.8755, 0.3555], ["Sc", 0.7944, 0.1861, 0.426], ["Mg", 0.8355, 0.9778, 0.1725], ["O", 0.8378, 0.0894, 0.7254], ["O", 0.8347, 0.8231, 0.7327], ["O", 0.1833, 0.025, 0.3489], ["O", 0.9115, 0.6393, 0.8772], ["Mg", 0.1339, 0.4066, 0.1455], ["Sc", 0.3008, 0.476, 0.9414], ["O", 0.378, 0.2085, 0.2182], ["Sc", 0.9855, 0.1884, 0.6594], ["Sc", 0.0098, 0.948, 0.3863], ["O", 0.2489, 0.8372, 0.1725]]}, "run_times": ["r²SCAN and HSE06 on the channel's crystal in our DFT code (4 atoms): 11 s on 16 vCPUs (Intel Xeon).", "melt, quench and vibrations of the glass with PET-MAD, 6 runs (108 atoms): 2,223 to 2,341 s each on 4 vCPUs (AMD EPYC).", "r²SCAN relaxation of the glass in our DFT code, 6 runs (108 atoms): 92 to 402 s each on 16 vCPUs (AMD EPYC, Intel Xeon).", "levels of the glass in our DFT code, once with HSE06 and twice with dielectric-dependent PBE0, 6 runs (108 atoms): 255 to 355 s each on 16 vCPUs (AMD EPYC).", "melt and quench of the insulator on the channel with PET-MAD, 10 runs (297 atoms): 1,255 to 1,666 s each on 16 vCPUs (AMD EPYC, Intel Xeon).", "r²SCAN relaxation of the stack in our DFT code, 10 runs (387 atoms): 431 to 1,606 s each on 16 vCPUs (Intel Xeon)."]}